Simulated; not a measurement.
{"formula": "AgSnTeO6", "space_group": "C2/c", "property": "Bader charges", "method": {"name": "r²SCAN, with Bader's analysis of the density", "program": "our DFT code", "known_error": "In our tests on over 100 crystals, our DFT code's and VASP's mean charges of an element differed by 0.01 e in the median, and by about 0.3 e at most, in perchlorates, where our DFT code's match a calculation with all the electrons."}, "notes": ["A Bader charge is not an oxidation state: in a salt it's usually smaller, and in an alloy it also counts how the atoms share the space.", "Our own script averages the atoms' charges, and gives any maximum of the density on a bond between two like atoms of a non-metal or metalloid to those atoms.", "The values leave out spin–orbit coupling.", "The remaining notes are on the crystal's structure and ground state.", "r²SCAN can choose the wrong magnetic order, or give one to a crystal that really has none."], "caution": "The crystal's structure or ground state is in some doubt; see the notes after the results.", "structure": {"cell": {"a": 5.2, "b": 9.409, "c": 9.543, "beta": 91.58}, "sites": [["Ag", "4a", 0, 0, 0], ["Sn", "4e", 0, 0.3049, 0.25], ["Te", "4e", 0, 0.6352, 0.25], ["O", "8f", 0.1466, 0.4796, 0.36], ["O", "8f", 0.1772, 0.2248, 0.8605], ["O", "8f", 0.1978, 0.149, 0.3668]], "relaxed_in": "r²SCAN", "starting_structure": "a calculated one from the Alexandria database"}, "values": {"mean_charges_e": {"Ag": 1.14, "Sn": 2.58, "Te": 3.39, "O": -1.19}, "mean_basin_volumes_Å3": {"Ag": 16.1, "Sn": 10.2, "Te": 8.6, "O": 13.6}}, "ground_state": {"method": "r²SCAN", "program": "our DFT code", "energy_above_hull_meV_per_atom": 40, "magnetic_order": "antiferromagnetic"}, "notes_on_the_results": {"notes": ["The remaining notes are on the crystal's structure and ground state.", "The crystal's relaxation began in space group P-31c with 18 atoms in the primitive cell, and didn't keep that symmetry.", "Against the structure on which the magnetic orders were first compared, the lowest one's relaxation strains the crystal by up to 2.6% and shifts atoms by up to 0.35 Å.", "Without a U, the gap in r²SCAN of a compound with moments on an open d shell can be several times too narrow."]}, "run_times": {"this_property": ["Our DFT code, r²SCAN single point with Bader charges (36 atoms, 384 k-points, spin-polarised): 19 min on 16 vCPUs (AMD EPYC)."]}}